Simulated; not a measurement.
{"formula": "PaCoPN", "space_group": "P4/nmm", "property": "magnetic ground state among collinear orders", "method": {"name": "r²SCAN", "program": "dft", "known_error": "On metals of V to Ni other than oxides and halides in our tests, it told rightly whether a magnet has a net moment or is an antiferromagnet in 82 of 96, made strong magnets' net moments 14% too large on average, and gave moments to 13 of 22 that have no magnetic order. Its competing phases and elements may have used any of our builds. Put on one zero, their energies agreed within 0.13 meV per atom in nine of ten, but about one magnetic run in fifty ended in another state."}, "notes": ["The moments are spins alone, and a site's is that within a sphere whose radius is about 0.4 of its atom's shortest bond.", "The values with spin–orbit coupling rest on a further run, with no atom moved and the spins started along c. All the others leave it out.", "Moments that are too large can reverse the polarisation's sign, as they do in iron.", "Few compounds of Pa have been made, so a missing competing phase is likelier than usual.", "In our tests r²SCAN made most magnetic metals' net moments too large, a few by over half. A weak moment can be several times too large, and even a large one may not be real.", "DFT can miss strong correlation in the 5f bands of protactinium, so the real states at the Fermi level may be quite different."], "caution": "Some of these results are doubtful; see the notes after them.", "values": {"magnetic_order": "ferromagnetic", "kind_of_order_is_decided_in_this_method": false, "net_moment_μB_per_formula_unit": 0.64, "magnetisation_T": 0.13, "site_moments_μB": {"Pa": -0.03, "Co": 0.75}, "spin_polarisation_at_fermi_level_percent": -8, "with_spin_orbit": {"sizes_of_spin_moments_μB": {"Co": 0.73}, "net_spin_moment_μB_per_formula_unit": 0.62}, "without_it_on_the_same_k_points": {"sizes_of_spin_moments_μB": {"Co": 0.72}, "net_spin_moment_μB_per_formula_unit": 0.58}, "list_of_orders": [{"order": "spins opposed in none of the Co–Co pairs at 2.71 Å and all at 7.74 Å", "energy_meV_per_magnetic_atom": -0.4}, {"order": "spins opposed in none of the Co–Co pairs at 2.71 Å and half at 7.74 Å", "energy_meV_per_magnetic_atom": -0.3}, {"order": "parallel spins", "energy_meV_per_magnetic_atom": 0}, {"order": "spins opposed in 1/4 of the Co–Co pairs at 2.71 Å and none at 7.74 Å (0.9 μB on Co)", "energy_meV_per_magnetic_atom": 16.3}, {"order": "spins opposed in all of the Co–Co pairs at 2.71 Å and all at 7.74 Å (0.3 μB on Co)", "energy_meV_per_magnetic_atom": 122}]}, "structure": {"origin_choice": 2, "cell": {"a": 3.836, "c": 7.736}, "sites": [["Pa", "2c", 0.25, 0.25, 0.3426], ["Co", "2a", 0.75, 0.25, 0], ["P", "2c", 0.25, 0.25, 0.8572], ["N", "2b", 0.75, 0.25, 0.5]], "relaxed_in": "r²SCAN", "starting_structure": "a calculated one from the Alexandria database"}, "ground_state": {"method": "r²SCAN", "program": "dft", "energy_above_hull_meV_per_atom": 0}, "notes_on_the_results": {"notes": ["By their coarse meshes of k-points, the list's energies can be several meV off.", "The polarisation is averaged over about 0.1 eV, and is negative since it favours the minority spin.", "The magnetic order is undecided, since the lowest states are too close to rank with confidence. One of them has opposed spins and no net moment, and the values are for another.", "No state is clearly lower than this one, of those found from 12 collinear starts. The list's distances and energies, per Co, are from rougher runs with fewer k-points, on the structure relaxed from parallel spins. With the full k-points, and relaxed only where that promised a gain, the best other state lies 0.2 meV per Co lower. That is so slight that parallel spins are shown by convention. The list leaves out further states, from +48 up."]}}